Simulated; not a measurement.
{"formula": "Fe2Rh5Ir5", "space_group": "P-1", "property": "Bader charges", "method": {"name": "r²SCAN, with Bader's analysis of the density", "program": "our DFT code", "known_error": "In our tests on over 100 crystals, our DFT code's and VASP's mean charges of an element differed by 0.01 e in the median, and by about 0.3 e at most, in perchlorates, where our DFT code's match a calculation with all the electrons."}, "notes": ["Sites are numbered by element in the order of the structure's list, and are given only where an element's atoms differ by 0.05 e or more.", "A Bader charge is not an oxidation state: in a salt it's usually smaller, and in an alloy it also counts how the atoms share the space.", "Our own script averages the atoms' charges, and gives any maximum of the density on a bond between two like atoms of a non-metal or metalloid to those atoms.", "Electrons between the atoms, as in an electride, count as an atom's unless the density has a maximum there.", "The values leave out spin–orbit coupling.", "The remaining notes are on the crystal's structure and ground state.", "r²SCAN puts the magnetic metals Cr, Fe and Co too low in energy beside many of their compounds, so one that has been made can seem unstable, most of all where that element is among its competing phases.", "r²SCAN can give a metal moments that are too large, or that the real one lacks, and can choose the wrong order."], "values": {"mean_charges_e": {"Fe": 0.81, "Rh": -0.06, "Ir": -0.26}, "charges_of_unlike_sites_e": {"Ir1": -0.27, "Ir2": -0.3, "Ir3": -0.22}, "mean_basin_volumes_Å3": {"Fe": 9.6, "Rh": 13.7, "Ir": 15.5}}, "structure": {"cell": {"a": 4.654, "b": 4.661, "c": 8.903, "alpha": 94.7, "beta": 95.23, "gamma": 119.98}, "sites": [["Fe", "2i", 0.0879, 0.412, 0.2507], ["Rh", "1a", 0, 0, 0], ["Rh", "2i", 0.1618, 0.8302, 0.4998], ["Rh", "2i", 0.4175, 0.0788, 0.2497], ["Ir", "1h", 0.5, 0.5, 0.5], ["Ir", "2i", 0.2503, 0.2563, 0.7495], ["Ir", "2i", 0.3319, 0.6622, 0.9986]], "relaxed_in": "r²SCAN", "starting_structure": "a calculated one from the Alexandria database"}, "ground_state": {"method": "r²SCAN", "program": "our DFT code", "energy_above_hull_meV_per_atom": 29, "magnetic_order": "antiferromagnetic"}, "run_times": {"this_property": ["Our DFT code, r²SCAN single point with Bader charges (24 atoms, 360 k-points, spin-polarised): 3.8 min on 16 vCPUs (Intel Xeon)."]}}